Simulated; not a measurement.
{"formula": "Sc2Mg2Ag2AuIn", "space_group": "P-4m2", "property": "electric field gradients and quadrupole couplings", "method": {"name": "r²SCAN", "program": "dft", "known_error": "In our tests on 74 crystals, 83 quadrupole couplings of various elements lay typically 10% from the measured ones, and within 25% four times in five, though small ones can be far off."}, "notes": ["Spin–orbit coupling is left out, which can move the gradients at and beside Au and In. In our tests it moved some heavy elements' by next to nothing, and Bi's in Bi₂Se₃ by over half."], "caution": "Some of these results are doubtful; see the notes after them.", "structure": {"cell": {"a": 4.77, "c": 6.831}, "sites": [["Sc", "2g", 0, 0.5, 0.2358], ["Mg", "2g", 0, 0.5, 0.7606], ["Ag", "1a", 0, 0, 0], ["Ag", "1c", 0.5, 0.5, 0.5], ["Au", "1b", 0.5, 0.5, 0], ["In", "1d", 0, 0, 0.5]], "relaxed_in": "r²SCAN", "starting_structure": "a calculated one from the Open Quantum Materials Database"}, "values": {"sites": null}, "ground_state": {"method": "r²SCAN", "program": "dft", "energy_above_hull_meV_per_atom": 23, "magnetic_order": "none"}, "notes_on_the_results": {"notes": ["The gradients are for atoms at rest. Vzz is the tensor's principal value of largest size, in 10²¹ V/m², and η its asymmetry. C_Q is the size of eQVzz/h, for ¹⁹⁷Au, which has spin 3/2 and Q = +547 mb (Stone, IAEA, INDC(NDS)-0833, 2021). A site's number counts its element's sites in the structure's order. None is given as a value, since a gradient at Au didn't settle.", "The gradient at Au didn't settle, since its Vzz of about −0.74 changes by 0.19 on a coarser mesh of k-points.", "Vzz at other sites: Sc −0.75, Mg −0.24, Ag1 −0.56, Ag2 +0.67, In +0.55.", "At another element's site that isn't called unsure, a coarser mesh of k-points may change the gradient by up to a quarter, or by 0.04 × 10²¹ V/m² where it is small."]}, "run_times": {"this_property": ["r²SCAN single point with electric field gradients (8 atoms, 2,592 k-points, 800 eV cutoff): 60 s on 16 vCPUs (AMD EPYC).", "r²SCAN single point with electric field gradients (8 atoms, 1,210 k-points, 800 eV cutoff): 1.8 min on 4 vCPUs (AMD EPYC).", "Together these used 23 vCPU-minutes."]}}